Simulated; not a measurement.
{"title": "On amorphous Al₂O₃ with 7.2 F per nm², one Al atom takes 3 OCH₃ in exchange for the surface's halide", "sort": "ligand exchange", "process": "A model of a step in thermal atomic layer etching. Materials and reagents are varied systematically, so this pair needn't be a known or workable etch.", "surface": "amorphous Al₂O₃ with 7.2 F per nm². The reacting atom is one of the top Al atoms, chosen for its bonds to F. It starts with 2 O and 2 F as neighbours, of which 1 F is terminal.", "notation": "Each energy is that of its equation's right side less the left, so it's negative where energy is released. What isn't in square brackets is a gas.", "series": [{"series": "On fluorides and fluorinated surfaces, a metal atom takes 3 OCH₃ in exchange for the surface's halide", "what_changes": "the surface", "here": "amorphous Al₂O₃ with 7.2 F per nm²"}, {"series": "On surfaces of Al₂O₃ that end in a halide, a metal atom takes 3 OCH₃ in exchange for the surface's halide", "what_changes": "the face or the site", "here": "amorphous Al₂O₃ with 7.2 F per nm²"}, {"series": "On amorphous Al₂O₃ with 7.2 F per nm², one Al atom takes 3 of an anionic ligand in exchange for the surface's halide", "what_changes": "the ligand", "here": "OCH₃"}, {"series": "On amorphous Al₂O₃ with 7.2 F per nm², one Al atom takes one OCH₃ after another", "what_changes": "their number", "here": 3}, {"series": "On fluorides and fluorinated surfaces, a metal atom takes as many OCH₃ as its valence", "what_changes": "the surface", "here": "amorphous Al₂O₃ with 7.2 F per nm²"}], "method": {"slab": "The slab was cut from a glass that the learned potential PET-MAD-S 1.6 quenched from the melt, and that r²SCAN+rVV10 relaxed to zero stress. Its lower part is held, and carries three split water molecules. That potential placed the water, and annealed the slab, and r²SCAN+rVV10 then chose among several forms. The top's F atoms took the places of the hydroxyls from four split water molecules. A search with that potential then led to a lower form of its top, which DFT confirmed and relaxed. For this record DFT relaxed all but the 52 held atoms of the slab's 103 (Al₃₆H₆O₅₃F₈), in a periodic cell of 10.36 by 10.70 Å at 90° (1.11 nm²) that is 30 Å high.", "dft": "Plane-wave PAW DFT in our DFT code, with a cutoff of 570 eV (around which the plane waves fade out), the Γ point alone, Gaussian smearing of 0.02 eV and a dipole correction. Each gas is one molecule in a box, at the same cutoff. Structures were converged on r²SCAN+rVV10's own forces, to 0.03 eV/Å unless a doubt says otherwise, by our optimiser, in which a learned potential only chooses the next point. Each energy is then a single point with a search for lower electronic states, magnetic ones included. The values in HSE06-D3(BJ), rev-vdW-DF2, RPBE and ωB97M-V are such single points on r²SCAN+rVV10's structures, and not those methods' own minima or saddles. RPBE has no dispersion term, so can put a state that dispersion binds, as it does a large adsorbed molecule, far too high.", "search": "Each changed surface was searched with the potential PET-MAD-S 1.6, learned from r²SCAN without spin, with D3(BJ) added, in 432 to 576 relaxations from random starts, short hot dynamics, ligands placed anew and hops of anions. Only forms in which every ligand is whole and bonded to the reacting atom, and no other metal atom has moved by over 1.6 Å, were counted. Those counts include a deeper search, from new starts and with more moves of anions, for the surface with 2 OCH₃ on its Al atom and 2 F fewer, the surface with 3 OCH₃ on its Al atom and 3 F fewer and the surface without its Al atom and 3 F. More starts were then made from these states' forms and their relatives' (with other ligands, or more or fewer, on this slab or a like one), and most were first relaxed and ranked with a second learned potential. Such a start led DFT to the given form of [the surface with 2 OCH₃ on its Al atom and 2 F fewer] and [the surface with 3 OCH₃ on its Al atom and 3 F fewer]. This record's counts and times leave out that ranking, and the starts that weren't kept. Molecules' shapes and spins were searched with the learned potential OrbMol-v2. DFT relaxed the lowest one or few of each, and its own lowest is given. A lower form may exist."}, "known_errors": ["This sort missed our check against the temperatures at which chlorosilanes and TiCl₄ begin to etch fluoride powders, which tests only an order. Over 17 cases, the energy of an atom's whole removal from one flat face in r²SCAN+rVV10 put 28 of 38 like pairs (74%) in the measured order, where the mark was 75% and chance gives 50%. Those cases rest on seven slabs, and no other ligand or sort of surface was tested.", "A search with twice the effort and another seed led DFT to a form of one of the changed surfaces over 0.1 eV lower in 11 of 46 repeated cases (by up to 1.33 eV). Those repeats were made without any deeper search. On halides, slabs with 1.5 to 2.1 times the atoms changed 12 cases' energies by 0.076 eV on average (2.1% of their mean size), and by at most 0.22. VASP, on the same structures and where it found the same total moments, changed 26 cases' energies by 0.035 eV on average (1.3% of their mean size), and by at most 0.18. A finer k-mesh changed 24 cases' energies by 0.007 eV on average (0.2% of their mean size), and by at most 0.08.", "With two or more ligands on the atom, one search alone can miss a far lower form. ", "Molecules and crystals passed our check of the changes between like cases, against measured or tabulated enthalpies, which include the vibrations that these energies lack. r²SCAN+rVV10's mean errors, with their shares of the enthalpies' mean size, were 0.17 eV (5%) for 19 sublimations of halides, 0.10 eV (9%) for 13 gaseous dimers and adducts, 0.31 eV (33%) for 9 gas reactions that each exchange two to four F for Cl (half of it from InF₃ alone) and 0.33 eV (35%) for 4 reactions that form gaseous acetylacetonates. In the first two groups its values mostly lie above the enthalpies. On r²SCAN+rVV10's structures the four shares were 4, 8, 50 and 52% in HSE06-D3(BJ); 11, 10, 39 and 46% in rev-vdW-DF2; 43, 42, 41 and 53% in RPBE; 4, 5, 35 and 24% in ωB97M-V.", "Energies are electronic ones, extrapolated to no smearing, with no zero-point, thermal or entropy terms and no spin–orbit coupling. They hold for this slab and coverage, and the slab's size wasn't varied for this case.", "These are differences between minima. No barrier was calculated, nor any decomposition of the ligands, and each gas is the one written molecule, though some would condense or form larger ones."], "doubts": ["This is one patch of 1.1 nm² of one glass, whose sites differ from each other and from other patches'."], "values": [{"quantity": "energy to take up the last ligand from its acid", "definition": "[the surface with 2 OCH₃ on its Al atom and 2 F fewer] + CH₃OH → [the surface with 3 OCH₃ on its Al atom and 3 F fewer] + HF", "eV": {"r²SCAN+rVV10": 0.56, "HSE06-D3(BJ)": 0.46, "rev-vdW-DF2": 0.51, "RPBE": 0.74, "ωB97M-V": 0.51}, "agreement": "The 4 methods with dispersion agree on the sign, and span 0.10 eV, or 18% of r²SCAN+rVV10's value. RPBE, without dispersion, has the same sign as r²SCAN+rVV10."}, {"quantity": "energy for the atom to leave with its ligands", "definition": "[the surface with 3 OCH₃ on its Al atom and 3 F fewer] → [the surface without its Al atom and 3 F] + Al(OCH₃)₃", "eV": {"r²SCAN+rVV10": 3.84, "HSE06-D3(BJ)": 3.79, "rev-vdW-DF2": 3.44, "RPBE": 2.04, "ωB97M-V": 3.86}, "agreement": "The 4 methods with dispersion agree on the sign, and span 0.42 eV, or 11% of r²SCAN+rVV10's value. RPBE, without dispersion, has the same sign as r²SCAN+rVV10."}, {"quantity": "energy for the atom to leave as its plain halide", "definition": "[the starting surface] → [the surface without its Al atom and 3 F] + AlF₃", "eV": {"r²SCAN+rVV10": 3.32, "HSE06-D3(BJ)": 3.21, "rev-vdW-DF2": 2.76, "RPBE": 1.75, "ωB97M-V": 3.16}, "agreement": "The 4 methods with dispersion agree on the sign, and span 0.56 eV, or 17% of r²SCAN+rVV10's value. RPBE, without dispersion, has the same sign as r²SCAN+rVV10."}, {"quantity": "energy of the whole removal from this site", "definition": "[the starting surface] + 3 CH₃OH → [the surface without its Al atom and 3 F] + Al(OCH₃)₃ + 3 HF", "eV": {"r²SCAN+rVV10": 4.88, "HSE06-D3(BJ)": 4.68, "rev-vdW-DF2": 4.25, "RPBE": 3.42, "ωB97M-V": 4.66}, "agreement": "The 4 methods with dispersion agree on the sign, and span 0.63 eV, or 13% of r²SCAN+rVV10's value. RPBE, without dispersion, has the same sign as r²SCAN+rVV10."}, {"quantity": "dimerisation energy of the product", "definition": "2 Al(OCH₃)₃ → (Al(OCH₃)₃)₂", "eV": {"r²SCAN+rVV10": -2.89, "HSE06-D3(BJ)": -2.78, "rev-vdW-DF2": -2.58, "RPBE": -1.98, "ωB97M-V": -2.81}, "agreement": "The 4 methods with dispersion agree on the sign, and span 0.31 eV, or 11% of r²SCAN+rVV10's value. RPBE, without dispersion, has the same sign as r²SCAN+rVV10."}, {"quantity": "energy to take up the last ligand from another reagent", "definition": "[the surface with 2 OCH₃ on its Al atom and 2 F fewer] + Si(CH₃)₃(OCH₃) → [the surface with 3 OCH₃ on its Al atom and 3 F fewer] + SiF(CH₃)₃", "eV": {"r²SCAN+rVV10": 0.01, "HSE06-D3(BJ)": -0.05, "rev-vdW-DF2": 0.01, "RPBE": 0.12, "ωB97M-V": -0.01}, "agreement": "The 4 methods with dispersion lie on both sides of zero, and span 0.06 eV."}, {"quantity": "energy of the whole removal from this site by that reagent", "definition": "[the starting surface] + 3 Si(CH₃)₃(OCH₃) → [the surface without its Al atom and 3 F] + Al(OCH₃)₃ + 3 SiF(CH₃)₃", "eV": {"r²SCAN+rVV10": 3.24, "HSE06-D3(BJ)": 3.16, "rev-vdW-DF2": 2.74, "RPBE": 1.57, "ωB97M-V": 3.11}, "agreement": "The 4 methods with dispersion agree on the sign, and span 0.50 eV, or 15% of r²SCAN+rVV10's value. RPBE, without dispersion, has the same sign as r²SCAN+rVV10."}], "notes": ["With 2 OCH₃, the Al atom has moved 2.9 Å from its site.", "In the search for the surface with 3 OCH₃ on its Al atom and 3 F fewer, the learned potential met a form 0.55 eV below the given one, in which a ligand was no longer bonded to the reacting atom, and which DFT didn't calculate. That form was passed over, so the state may be metastable.", "With 3 OCH₃, the Al atom has moved 2.9 Å from its site."], "states": {"about": "All of these are r²SCAN+rVV10's, unless a key names another method. An atom's number is its place in the cell, and a bonded neighbour is any atom within about 1.3 times the sum of the covalent radii. A slab's gap and edges are those of the whole thin slab at its k-points, surface states and underside included, so they aren't the material's own. Where a molecule has no bound empty level, its LUMO is a state of its box. The dipole is the whole cell's, and is positive where its positive end is on top. Numbers differ from state to state. Positions are those of the reacting atom, its ligands and their bonded neighbours, or of the atoms around a vacancy, with the vacuum along +z.", "each": [{"state": "the starting surface", "formula": "Al₃₆H₆O₅₃F₈", "bonded_neighbours_Å": {"Al84": "F101 1.64, F100 1.75, O86 1.78, O87 1.80"}, "bonds_that_tie_it_to_the_surface_Å": {"Al84": [1.75, 1.78, 1.8]}, "bader_charges_e": {"Al84": 2.6}, "gap_eV": {"r²SCAN+rVV10": 4.63, "HSE06-D3(BJ)": 5.66}, "band_edges_from_the_vacuum_eV": {"r²SCAN+rVV10": {"highest_filled": -8.27, "lowest_empty": -3.63}, "HSE06-D3(BJ)": {"highest_filled": -9.13, "lowest_empty": -3.47}}, "dipole_e_Å": -1.2, "positions_Å": "Al84 7.92 0.13 15.73; O86 7.71 1.89 15.75; O87 6.61 -0.63 14.77; F100 9.49 0.29 14.96; F101 8.12 -0.68 17.14"}, {"state": "the surface with 2 OCH₃ on its Al atom and 2 F fewer", "formula": "Al₃₆C₂H₁₂O₅₅F₆", "other_starts_relaxed_by_dft_lie_higher_by_eV": [0.18, 0.18, 0.18, 0.24], "bonded_neighbours_Å": {"Al84": "F100 1.65, O107 1.77, O87 1.78, O102 1.80"}, "bonds_that_tie_it_to_the_surface_Å": {"Al84": [1.78]}, "ligands'_bonds_to_metal_atoms_Å": ["OCH₃: O102–Al73 1.88, O102–Al84 1.80", "OCH₃: O107–Al83 1.88, O107–Al84 1.77"], "rise_from_its_starting_place_Å": 0.72, "bader_charges_e": {"Al84": 2.59, "O102": -1.45, "O107": -1.48, "sum over the ligands": -1.71}, "gap_eV": {"r²SCAN+rVV10": 4.62, "HSE06-D3(BJ)": 5.68}, "dipole_e_Å": -0.45}, {"state": "the surface with 3 OCH₃ on its Al atom and 3 F fewer", "formula": "Al₃₆C₃H₁₅O₅₆F₅", "other_starts_relaxed_by_dft_lie_higher_by_eV": [0.52, 0.52, 0.58, 0.95], "bonded_neighbours_Å": {"Al84": "O111 1.70, O106 1.77, O87 1.80, O101 1.80"}, "bonds_that_tie_it_to_the_surface_Å": {"Al84": [1.8]}, "ligands'_bonds_to_metal_atoms_Å": ["OCH₃: O101–Al73 1.89, O101–Al84 1.80", "OCH₃: O106–Al83 1.88, O106–Al84 1.77", "OCH₃: O111–Al84 1.70"], "rise_from_its_starting_place_Å": 0.74, "bader_charges_e": {"Al84": 2.58, "O101": -1.45, "O106": -1.48, "O111": -1.41, "sum over the ligands": -2.57}, "gap_eV": {"r²SCAN+rVV10": 4.26, "HSE06-D3(BJ)": 5.32}, "band_edges_from_the_vacuum_eV": {"r²SCAN+rVV10": {"highest_filled": -6.65, "lowest_empty": -2.39}, "HSE06-D3(BJ)": {"highest_filled": -7.49, "lowest_empty": -2.17}}, "dipole_e_Å": -0.37, "positions_Å": "Al73 2.96 -2.31 14.77; Al83 6.53 0.79 15.06; Al84 5.55 -1.30 16.47; O87 6.28 -0.97 14.86; O101 3.93 -2.10 16.38; C102 3.51 -2.90 17.52; H103 2.55 -2.51 17.88; H104 3.39 -3.94 17.22; H105 4.26 -2.83 18.30; O106 5.55 0.46 16.63; C107 5.12 1.43 17.58; H108 4.50 2.18 17.08; H109 4.54 0.95 18.37; H110 5.99 1.92 18.02; O111 6.41 -2.11 17.69; C112 7.67 -1.68 18.18; H113 7.65 -1.68 19.27; H114 8.45 -2.37 17.85; H115 7.93 -0.68 17.84"}, {"state": "CH₃OH", "formula": "CH₄O", "bonded_neighbours_Å": {"H1": "O2 0.96"}, "bader_charges_e": {"H1": 0.56, "O2": -1.11}}, {"state": "HF", "formula": "HF", "bonded_neighbours_Å": {"H1": "F2 0.92"}, "bader_charges_e": {"H1": 0.72, "F2": -0.72}}, {"state": "the surface without its Al atom and 3 F", "formula": "Al₃₅H₆O₅₃F₅", "other_starts_relaxed_by_dft_lie_higher_by_eV": [0.28, 0.71], "bonded_neighbours_Å": {"O84": "Al82 1.69, Al75 1.70", "Al82": "O74 1.68, O84 1.69, O53 1.78, O85 1.92", "Al72": "O74 1.68, O78 1.76, O70 1.80, O59 1.88", "O85": "Al60 1.76, Al51 1.79, Al82 1.92", "Al63": "O77 1.72, O52 1.79, O66 1.80, O48 1.81", "Al60": "O67 1.76, O85 1.76, O47 1.77, O48 1.79", "Al62": "O80 1.75, O67 1.79, O53 1.79, O69 1.83", "Al51": "O85 1.79, O38 1.80, O64 1.82, O59 1.85"}, "gap_eV": {"r²SCAN+rVV10": 4.07, "HSE06-D3(BJ)": 5.1}, "dipole_e_Å": -1.22, "positions_Å": "Al51 5.98 -0.50 11.75; Al60 8.16 1.92 12.06; Al62 6.11 3.45 13.72; Al63 11.06 1.40 13.57; Al72 7.09 -2.19 13.90; Al82 6.81 0.66 14.44; O84 8.17 1.27 15.23; O85 7.17 0.56 12.56"}, {"state": "Al(OCH₃)₃", "formula": "AlC₃H₉O₃", "other_starts_relaxed_by_dft_lie_higher_by_eV": [0.07], "bonded_neighbours_Å": {"Al1": "O7 1.68, O12 1.68, O2 1.68"}, "bader_charges_e": {"Al1": 2.55, "O2": -1.43, "O7": -1.43, "O12": -1.43}, "homo_lumo_gap_eV": {"r²SCAN+rVV10": 5.85, "HSE06-D3(BJ)": 6.65}, "positions_Å": "Al1 8.82 9.42 8.37; O2 7.90 10.07 7.12; C3 7.09 11.23 7.05; H4 7.47 11.89 6.26; H5 6.07 10.94 6.79; H6 7.07 11.79 7.99; O7 8.88 10.19 9.86; C8 9.56 9.88 11.06; H9 10.21 10.71 11.33; H10 8.83 9.74 11.86; H11 10.16 8.97 10.98; O12 9.67 8.00 8.12; C13 9.81 7.15 7.00; H14 9.22 7.50 6.14; H15 10.86 7.09 6.70; H16 9.46 6.14 7.25"}, {"state": "AlF₃", "formula": "AlF₃", "bonded_neighbours_Å": {"Al1": "F4 1.63, F3 1.63, F2 1.63"}, "bader_charges_e": {"Al1": 2.6, "F4": -0.87}}, {"state": "(Al(OCH₃)₃)₂", "formula": "Al₂C₆H₁₈O₆", "other_starts_relaxed_by_dft_lie_higher_by_eV": [0.05], "bonded_neighbours_Å": {"Al1": "O2 1.69, O7 1.70, O12 1.82, O28 1.83", "Al17": "O18 1.69, O23 1.70, O28 1.82, O12 1.83"}, "bader_charges_e": {"Al1": 2.58, "Al17": 2.58, "O28": -1.47}}, {"state": "Si(CH₃)₃(OCH₃)", "formula": "SiC₄H₁₂O", "bonded_neighbours_Å": {"Si1": "O14 1.65, C6 1.86, C10 1.87, C2 1.87"}, "bader_charges_e": {"Si1": 3.05, "C10": -0.73, "O14": -1.42}}, {"state": "SiF(CH₃)₃", "formula": "SiC₃H₉F", "bonded_neighbours_Å": {"Si1": "F2 1.61, C11 1.86, C3 1.86, C7 1.86"}, "bader_charges_e": {"Si1": 3.06, "F2": -0.88, "C11": -0.75}}]}, "run_times": ["r²SCAN+rVV10 relaxation in our DFT code, with the learned potential PET-MAD choosing the steps, 17 runs (99 to 115 atoms): 34 to 210 s each on 16 vCPUs (AMD EPYC, AMD EPYC 9755, Intel Xeon, Intel Xeon 6975P-C).", "r²SCAN+rVV10 single point in our DFT code, with a search for lower electronic states, 17 runs (99 to 115 atoms): 38 to 272 s each on 16 vCPUs (AMD EPYC, AMD EPYC 9755, Intel Xeon).", "search for low forms with the learned potential PET-MAD and D3(BJ), 9 runs (99 to 115 atoms): 2,028 to 3,803 s each on 16 vCPUs (AMD EPYC).", "search for low forms with the learned potential PET-MAD and D3(BJ) (103 atoms): 2,153 s on 32 vCPUs (Intel Xeon).", "rev-vdW-DF2 single point in our DFT code, with a search for lower electronic states, 5 runs (99 to 115 atoms): 43 to 80 s each on 16 vCPUs (AMD EPYC, AMD EPYC 9755, Intel Xeon).", "RPBE single point in our DFT code, with a search for lower electronic states, 5 runs (99 to 115 atoms): 21 to 59 s each on 16 vCPUs (AMD EPYC, AMD EPYC 9755).", "HSE06-D3(BJ) single point in our DFT code, with a search for lower electronic states, 2 runs (99 to 103 atoms): 13 to 14 s each on one H200.", "ωB97M-V single point in our DFT code, with a search for lower electronic states, 2 runs (99 to 103 atoms): 22 to 26 s each on one H200.", "HSE06-D3(BJ) single point in our DFT code, with a search for lower electronic states, 2 runs (111 to 115 atoms): 14 to 16 s each on one H100.", "ωB97M-V single point in our DFT code, with a search for lower electronic states, 2 runs (111 to 115 atoms): 23 s each on one H100.", "search for a molecule's low forms with the learned potential OrbMol-v2, 7 runs (2 to 31 atoms): 9 to 153 s each on 8 vCPUs (AMD EPYC, Intel Xeon).", "r²SCAN+rVV10 relaxation of a molecule in our DFT code, with the learned potential OrbMol-v2 choosing the steps, 9 runs (2 to 32 atoms): 12 to 78 s each on 16 vCPUs (AMD EPYC, Intel Xeon).", "r²SCAN+rVV10 single point of a molecule in our DFT code, with a search for lower electronic states, 7 runs (2 to 18 atoms): 29 to 109 s each on 8 vCPUs (AMD EPYC, Intel Xeon).", "rev-vdW-DF2 single point of a molecule in our DFT code, with a search for lower electronic states, 6 runs (2 to 18 atoms): 18 to 36 s each on 8 vCPUs (AMD EPYC).", "RPBE single point of a molecule in our DFT code, with a search for lower electronic states, 6 runs (2 to 18 atoms): 9 to 18 s each on 8 vCPUs (AMD EPYC).", "HSE06-D3(BJ) single point of a molecule in our DFT code, with a search for lower electronic states, 4 runs (2 to 14 atoms): 19 to 38 s each on 8 vCPUs (AMD EPYC).", "ωB97M-V single point of a molecule in our DFT code, with a search for lower electronic states, 3 runs (2 to 6 atoms): 63 to 80 s each on 8 vCPUs (AMD EPYC).", "HSE06-D3(BJ) single point of a molecule in our DFT code, with a search for lower electronic states, 3 runs (16 to 32 atoms): 10 to 18 s each on one H200.", "ωB97M-V single point of a molecule in our DFT code, with a search for lower electronic states, 4 runs (14 to 32 atoms): 18 to 26 s each on one H200.", "HSE06-D3(BJ) single point in our DFT code, with a search for lower electronic states (99 atoms): 328 s on 16 vCPUs (Intel Xeon).", "ωB97M-V single point in our DFT code, with a search for lower electronic states (99 atoms): 531 s on 16 vCPUs (Intel Xeon).", "r²SCAN+rVV10 single point of a molecule in our DFT code, with a search for lower electronic states, 2 runs (32 atoms): 47 to 93 s each on 16 vCPUs (AMD EPYC, Intel Xeon).", "rev-vdW-DF2 single point of a molecule in our DFT code, with a search for lower electronic states (32 atoms): 29 s on 16 vCPUs (AMD EPYC).", "RPBE single point of a molecule in our DFT code, with a search for lower electronic states (32 atoms): 27 s on 16 vCPUs (AMD EPYC).", "a run of our DFT code that needed more memory (14 atoms): 55 s on 8 vCPUs (AMD EPYC)."]}